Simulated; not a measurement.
{"formula": "Fr2GaF5", "space_group": "P4/mmm", "property": "refractive index and optical absorption", "method": {"name": "r²SCAN by independent particles, moved to HSE06's gap, without excitons, local fields, phonons or spin–orbit coupling", "program": "dft", "known_error": "In our tests on 54 crystals with direct gaps over 1.2 eV, it missed the refractive index measured below the gap by 3% on average, while Abbe numbers were about a quarter too high, and absorption near the edge was often only half the measured."}, "notes": ["The onsets rest on HSE06's gap, which is too narrow in such halides, and leave out excitons, which lower a real edge and so take back part of that error. In our tests on five, that gap lay from 1.5 eV under the measured edge of absorption to 0.3 above it.", "The remaining notes are on the crystal's structure and ground state.", "Nearly all the compounds of Fr from which the hull is built are copies of like elements' compounds, so a missing competing phase is likelier than usual.", "The gap of a halide in r²SCAN is typically 25 to 35% too narrow, by our tests.", "With spin–orbit coupling a gap in r²SCAN is usually too narrow, so it needn't be nearer the real one than the gap without."], "caution": "Some of these results are doubtful; see the notes after them.", "structure": {"cell": {"a": 6.734, "c": 4.03}, "sites": [["Fr", "2e", 0, 0.5, 0.5], ["Ga", "1a", 0, 0, 0], ["F", "1b", 0, 0, 0.5], ["F", "4j", 0.1963, 0.1963, 0]], "relaxed_in": "r²SCAN", "starting_structure": "a guess, made by putting other elements into another crystal's structure, with its cell estimated from like compounds, by learned potentials and a fit to DFT's volumes"}, "values": {"refractive_index_at_long_wavelengths": 1.48, "electronic_permittivity": 2.2, "refractive_index_at_589_nm": 1.49, "refractive_index_at_589_nm_by_polarisation": {"across c": 1.49, "along c": 1.5}, "birefringence_at_long_wavelengths": 0.008, "birefringence_at_589_nm": 0.008, "abbe_number": 83, "onset_of_direct_absorption_at_1_per_μm_eV": 7.42, "onset_above_band_gap_eV": 0.2, "onset_of_direct_absorption_at_10_per_μm_eV": 9.26, "direct_absorption_at_589_nm_per_μm": 0, "efficiency_of_an_ideal_solar_cell_0.5_μm_thick_by_direct_absorption_percent": 0.0}, "ground_state": {"method": "r²SCAN", "program": "dft", "energy_above_hull_meV_per_atom": 0, "magnetic_order": "none"}, "notes_on_the_results": {"notes": ["Every transition is moved up by 1.08 eV, which makes the least direct gap 7.37 eV, as in HSE06. The band gap in HSE06 is 7.22 eV, and without phonons nothing is absorbed between the two.", "The transition across r²SCAN's least direct gap, at Γ, is allowed: its Kane energy 2|p|²/m is 2.58 eV, as a mean over polarisations (3.9 across c and 0.00 along c). That is summed over the 3 transitions within about 0.03 eV of the lowest. Another strong transition lies only 0.09 eV higher, and isn't counted.", "The polarisations' onsets lie close together: their spread, from where one reaches 1 per μm to where all do, is 0.07 eV.", "Up to 14 eV, the mean ε₂, smoothed by 0.1 eV, has a peak of 3.0 at 13.1 eV.", "Spin–orbit coupling, which is left out, narrows the least direct gap by 0.50 eV, and may move the onsets by as much."]}, "run_times": {"this_property": ["HSE06 single point with band energies (8 atoms, 45 k-points, bands at 6 k-points): 9 s on 16 vCPUs (AMD EPYC).", "r²SCAN single point with independent-particle optics, 2 runs (8 atoms, 90 k-points): 19 s (1 k-point for the optics, 23 empty bands) and 4.0 min (38 empty bands, k·p interpolation between the k-points) on 4 vCPUs (Intel Xeon).", "Together these used 20 vCPU-minutes."]}}